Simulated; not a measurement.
{"formula": "MgNiBr4", "space_group": "R-3m", "property": "electric field gradients and quadrupole couplings", "method": {"name": "r²SCAN+U+rVV10 (U = 2.4 eV on Ni)", "program": "our DFT code", "known_error": "In our tests on 74 crystals, none a known magnet or with a U, 83 quadrupole couplings lay typically 10% from the measured ones, but small ones can be far off, and in four salts with nearly degenerate d orbitals Fe's Mössbauer splittings were mostly 1.6 to 3 times too large."}, "notes": ["The gradients are for atoms at rest. Vzz is the tensor's principal value of largest size. A coupling is the size of eQVzz/h, for the isotope's tabulated quadrupole moment Q (Stone, IAEA, INDC(NDS)-0833, 2021). A site's number counts its element's sites in the structure's order.", "The gradient at Ni is less sure than the known error says. In our repeats of gradients over 0.3 × 10²¹ V/m² that passed our other checks, our DFT code's and VASP's sizes differed by over a quarter at 17 of 48 sites of Ni and 12 of 44 of Ir, against 4% of all others.", "The gradients are those of the magnetic state, whose order, uneven filling of the orbitals or slight distortion can give a site a gradient or an asymmetry that the structure's symmetry forbids. Where it makes a site's atoms differ, the largest is given. An NQR line leaves out the hyperfine field of that order, which would split it.", "The remaining notes are on the crystal's structure and ground state.", "In our tests on five chlorides and bromides, the gap in r²SCAN with a U was up to 1.5 eV too narrow.", "r²SCAN+U+rVV10 can choose the wrong magnetic order, or give one to a crystal that really has none."], "caution": "The crystal's structure or ground state is in some doubt; see the notes after the results.", "values": {"sites": {"Mg": {"Vzz_1e21_V_per_m2": -0.035, "asymmetry": 0.0, "isotope": "25Mg", "quadrupole_coupling_size_MHz": 0.171, "highest_NQR_line_MHz": 0.051}, "Ni": {"Vzz_1e21_V_per_m2": 0.13, "asymmetry": 0.0, "isotope": "61Ni", "quadrupole_coupling_size_MHz": 0.51, "highest_NQR_line_MHz": 0.255}, "Br1": {"Vzz_1e21_V_per_m2": -7.78, "asymmetry": 0.0, "Vzz_axis": "along c", "isotope": "79Br", "quadrupole_coupling_size_MHz": 58.1, "highest_NQR_line_MHz": 29.0}, "Br2": {"Vzz_1e21_V_per_m2": -0.52, "asymmetry": 0.0, "Vzz_axis": "along c", "isotope": "79Br", "quadrupole_coupling_size_MHz": 3.85, "highest_NQR_line_MHz": 1.93}}}, "structure": {"cell": {"a": 3.737, "c": 37.242}, "sites": [["Mg", "3a", 0, 0, 0], ["Ni", "3b", 0, 0, 0.5], ["Br", "6c", 0, 0, 0.1289], ["Br", "6c", 0, 0, 0.2922]], "relaxed_in": "r²SCAN+U+rVV10 (U = 2.4 eV on Ni)", "starting_structure": "a calculated one, made by putting other elements into a structure from the Materials Project or the Crystallography Open Database and relaxing it with the learned potential PET-OMat"}, "ground_state": {"method": "r²SCAN+U+rVV10", "program": "our DFT code", "energy_above_hull_meV_per_atom": 8, "magnetic_order": "ferromagnetic", "kind_of_order_is_decided_in_this_method": false}, "notes_on_the_results": {"notes": ["By Löwdin's projections, Br1's p orbital along the axis of Vzz holds 1.87 electrons, and the two across it 1.81 each on average; Br2's p orbital along the axis of Vzz holds 1.91 electrons, and the two across it 1.89 each on average. These counts move charge from anions to cations, so they compare only between sites with like neighbours, and to about 0.03 electron. In our tests an imbalance of under 0.2 electron followed the gradient poorly.", "The remaining notes are on the crystal's structure and ground state.", "The magnetic order is undecided, since the lowest states are too close to rank with confidence."]}, "run_times": {"this_property": ["Our DFT code, r²SCAN+U+rVV10 single point with electric field gradients (6 atoms, 338 k-points, spin-polarised): 20 s on 4 vCPUs (AMD EPYC).", "Our DFT code, r²SCAN+U+rVV10 single point (6 atoms, 338 k-points, spin-polarised): 22 s on 4 vCPUs (AMD EPYC).", "Together these used 2.8 vCPU-minutes."]}}